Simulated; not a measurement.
{"material": "amorphous Si₇₆La₁₈Al₆ oxynitride with 59% N", "nominal_atomic_percent": {"Al": 2.45, "La": 7.34, "N": 34.94, "O": 24.28, "Si": 31.0}, "how_its_cells_were_made": "The learned potential PET-MAD-S 1.6 cooled 6 melts of about 102 atoms (starting temperature 3400 to 3800 K) at 74 to 83 K/ps, with its pressure corrected to DFT's, to 45% of their starting temperature, and then to 300 K in a few ps. VASP, in r²SCAN+rVV10 without spin, then relaxed each glass's atoms and volume at 0 K. Springs kept the hot anions from pairing. So fast a quench leaves more disorder than a real glass has, and the composition may really crystallise or unmix.", "cell": "Number 1 of 6. One cell's values scatter about the glass's.", "atoms_in_the_cell": {"Al": 2, "La": 8, "N": 36, "O": 25, "Si": 32}, "structure": {"method": "A learned potential's quench, last relaxed in r²SCAN+rVV10 by our DFT code.", "cubic_cell_side_angstrom": 10.934, "positions_angstrom": {"Al": [[1.35, 4.47, 3.15], [8.03, 8.25, 8.86]], "La": [[1.82, 8.39, 2.29], [1.3, 1.04, 0.89], [4.04, 6.57, 5.76], [6.44, 5.57, 2.44], [5.32, 2.53, 6.74], [6.88, 1.38, 2.97], [8.62, 0.6, 6.6], [7.19, 10.92, 10.34]], "N": [[2.99, 9.99, 0.72], [7.69, 3.44, 10.37], [5.23, 6.58, 8.18], [4.87, 2.29, 4.31], [1.95, 8.05, 6.89], [2.96, 3.62, 2.85], [1.94, 7.66, 0.14], [5.52, 3.46, 1.3], [3.95, 1.2, 2.04], [7.45, 7.5, 7.31], [4.85, 0.85, 10.35], [1.11, 1.66, 9.29], [7.64, 7.8, 2.3], [9.2, 9.48, 4.63], [3.95, 10.51, 4.56], [0.46, 5.54, 9.98], [5.09, 8.71, 6.29], [8.49, 3.67, 2.33], [6.54, 4.9, 6.17], [2.09, 1.16, 4.3], [9.21, 4.76, 5.04], [1.21, 2.54, 6.47], [9.43, 1.13, 8.99], [0.23, 10.45, 2.62], [1.05, 5.29, 1.48], [7.75, 2.89, 7.38], [3.52, 4.06, 5.83], [10.03, 3.75, 8.58], [8.06, 2.55, 4.77], [1.08, 4.96, 5.01], [10.49, 0.77, 5.18], [6.46, 9.53, 3.83], [10.44, 10.53, 0.04], [5.82, 10.07, 1.26], [10.32, 3.12, 0.25], [2.21, 10.93, 6.98]], "O": [[4.86, 5.15, 3.9], [3.29, 5.55, 10.2], [4.9, 7.56, 2.46], [1.15, 9.57, 4.85], [10.77, 7.26, 5.01], [4.52, 7.86, 10.46], [10.15, 8.24, 1.5], [6.26, 0.29, 5.96], [3.11, 2.8, 0.11], [10.93, 2.99, 3.7], [8.13, 1.43, 1.02], [3.4, 2.08, 8.26], [6.37, 9.19, 8.86], [2.36, 7.39, 4.32], [2.98, 9.33, 9.02], [8.52, 10.17, 2.14], [0.43, 9.79, 8.5], [5.86, 5.57, 10.69], [8.23, 7.91, 10.55], [1.68, 4.76, 7.75], [7.77, 5.29, 8.62], [10.43, 5.94, 7.19], [5.16, 3.37, 9.41], [8.91, 9.71, 8.68], [9.28, 5.83, 0.87]], "Si": [[6.07, 3.91, 10.68], [5.49, 9.95, 5.24], [5.9, 8.22, 7.64], [1.88, 9.42, 7.85], [1.86, 1.54, 7.78], [3.1, 8.72, 10.51], [1.27, 7.93, 5.41], [6.81, 5.94, 7.48], [7.9, 3.87, 5.92], [1.9, 4.1, 6.26], [8.68, 2.93, 0.81], [4.41, 10.91, 0.83], [8.82, 7.41, 1.02], [4.04, 3.79, 4.22], [5.95, 8.75, 2.31], [3.73, 1.13, 3.75], [1.85, 6.02, 10.89], [10.63, 4.89, 0.45], [10.02, 9.92, 1.5], [0.69, 1.93, 4.93], [4.68, 6.38, 9.83], [0.18, 5.05, 8.38], [10.18, 10.55, 9.31], [9.2, 3.47, 3.84], [8.11, 9.14, 3.44], [8.31, 3.76, 8.73], [10.54, 5.72, 5.56], [4.04, 2.19, 9.79], [10.52, 2.36, 9.45], [10.56, 10.35, 4.23], [3.93, 2.91, 1.58], [2.4, 10.71, 5.32]]}}, "density": {"method": "The volume that VASP's r²SCAN+rVV10 gave after the learned potential's quench.", "known_error": "It was 4% from the measured density (root mean square) in 45 oxide glasses and dense films.", "g_per_cm3": 3.77}, "thermal_conductivity": {"method": "Calculated by the harmonic theory of Allen and Feldman, in r²SCAN+rVV10 without spin, by our plane-wave PAW DFT code. That relaxed the cell's atoms again at its volume, to 0.003 eV/Å, and found its force constants by perturbation theory, at 500 eV and Γ. They were interpolated to 4×4×4 wavevectors, with the long-ranged forces of the Born charges. A mode's diffusivity sums its couplings to the others by the heat flux, and we gave that sum's delta function a Gaussian's standard deviation of 1.5 meV, which is four spacings of the lower half of the modes. The modes have Bose–Einstein statistics, and the structure is frozen at every temperature. Anharmonicity, the long free paths of sound waves, any electrons' heat and a film's interfaces are left out.", "known_error": "It usually reads low, and it failed its check on films. For about 55 bulk oxide glasses at room temperature, it gave a median 0.8 of the measured value, and 0.65 to 1.1 for eight in ten. About a quarter of those were measured as diffusivities, which we multiplied by our own heat capacities. For 19 oxide and nitride films the median was 0.8 too, but that range was 0.5 to 1.6, and it predicted the changes between one laboratory's films no better than assuming none. In–Zn and In–Ga–Zn oxides read 0.45 to 0.75, and no oxide of Hf or Zr could be checked. Other temperatures are nearly unchecked, and the cold values can be much lower still, as Si₃N₄'s was at 100 K.", "at_300_k_w_per_m_k": 0.884, "along_x_y_and_z_at_300_k_w_per_m_k": [0.831, 0.83, 0.992], "by_temperature_w_per_m_k": {"100 K": 0.362, "150 K": 0.55, "200 K": 0.694, "250 K": 0.802, "300 K": 0.884, "400 K": 0.996, "500 K": 1.07, "600 K": 1.11}}, "dielectric_response": {"method": "Perturbation theory in r²SCAN+rVV10 by our DFT code, on a shifted 2×2×2 mesh, with the ions' part from the harmonic modes at Γ. One soft mode can dominate that part in a cell.", "known_error": "These weren't themselves checked against measurements. In 356 oxide cells both constants were a median 2% above those of a method in VASP, whose static constant erred by about 25% against measured oxides. That one was 1.6 to 1.8 times too high for five of nine films with much La or Zr, and only 0.4 to 0.6 of the four highest measured constants, those of Nb₂O₅, SrTa₂O₆, LaLuO₃ and a bismuth borate.", "electronic_dielectric_constant": 3.8, "static_dielectric_constant": 11.5, "mean_born_charges_e": {"Al": 2.79, "La": 4.02, "N": -2.43, "O": -2.08, "Si": 3.18}}, "run_times": ["r²SCAN+rVV10 relaxation, perturbation theory with a field and Allen–Feldman sums in our DFT code (103 atoms): 458 s on 16 vCPUs (AMD EPYC)."]}